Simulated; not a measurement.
{"series": "Re in elemental metals, on the host's site", "what_changes": "the host", "about": "These values are gathered from the members' own records, and the series may have further members that aren't given here. A pair of members is compared in the methods that have both. The methods disagree on it if two put it in opposite orders, each by more than any stated margin, and it's otherwise too close to tell if one is within that margin. Signs are counted likewise. A percentage is null where the mean size is within the margin. Agreement between methods doesn't show that they're right.", "quantities": [{"quantity": "the solution energy from the guest's element, with the replaced atom going to its own pure element, in eV", "methods_and_checks": [{"for": ["V", "fcc Co", "Pd"], "about": "The other methods are single points. These solution energies haven't been checked against measurements."}, {"for": ["Zr", "Hf", "β-W", "Os"], "about": "Calculated in the DFT code at 0 K, at r²SCAN's structures, which began from a learned potential's search. The other methods are single points. These solution energies haven't been checked against measurements."}], "members": [{"member": "V"}, {"member": "fcc Co"}, {"member": "Zr", "r²SCAN": 0.92, "PBEsol": 0.86, "RPBE": 0.89, "optB86b-vdW": 0.79}, {"member": "Pd"}, {"member": "Hf", "r²SCAN": 0.83, "PBEsol": 0.87, "RPBE": 0.85, "optB86b-vdW": 0.79}, {"member": "β-W", "r²SCAN": -0.3, "PBEsol": -0.25, "RPBE": -0.24, "optB86b-vdW": -0.23}, {"member": "Os", "r²SCAN": -0.36, "PBEsol": -0.35, "RPBE": -0.33, "optB86b-vdW": -0.35}]}, {"quantity": "the migration barrier of the guest and a vacancy as a pair, along the easiest direction, in eV", "methods_and_checks": [{"for": ["V", "fcc Co", "Pd"], "about": "The other methods are single points. In metals, solutes' activation energies by vacancies were on average 6% off the measured ones, and their differences 74%. That misses our mark for the differences."}, {"for": ["Zr", "Hf", "β-W", "Os"], "about": "Calculated in the DFT code at 0 K, at r²SCAN's structures, which began from a learned potential's search. The other methods are single points. In metals, solutes' activation energies by vacancies were on average 6% off the measured ones, and their differences 74%. That misses our mark for the differences."}], "members": [{"member": "V"}, {"member": "fcc Co"}, {"member": "Zr", "r²SCAN": 1.14, "PBEsol": 1.12, "RPBE": 1.02, "optB86b-vdW": 1.07}, {"member": "Pd"}, {"member": "Hf", "r²SCAN": 1.03, "PBEsol": 0.96, "RPBE": 0.92, "optB86b-vdW": 0.93}, {"member": "β-W", "r²SCAN": 3.25, "PBEsol": 3.04, "RPBE": 3.0, "optB86b-vdW": 2.96}, {"member": "Os", "r²SCAN": 3.24, "PBEsol": 3.27, "RPBE": 3.01, "optB86b-vdW": 3.11}]}, {"quantity": "the activation energy with equilibrium vacancies, in eV", "methods_and_checks": [{"for": ["V", "fcc Co", "Pd"], "about": "The other methods are single points. In metals, solutes' activation energies by vacancies were on average 6% off the measured ones, and their differences 74%. That misses our mark for the differences."}, {"for": ["Zr", "Hf", "β-W", "Os"], "about": "Calculated in the DFT code at 0 K, at r²SCAN's structures, which began from a learned potential's search. The other methods are single points. In metals, solutes' activation energies by vacancies were on average 6% off the measured ones, and their differences 74%. That misses our mark for the differences."}], "members": [{"member": "V"}, {"member": "fcc Co"}, {"member": "Zr", "r²SCAN": 3.08, "PBEsol": 2.94, "RPBE": 2.78, "optB86b-vdW": 2.9}, {"member": "Pd"}, {"member": "Hf", "r²SCAN": 3.33, "PBEsol": 3.11, "RPBE": 3.0, "optB86b-vdW": 3.06}, {"member": "β-W", "r²SCAN": 6.91, "PBEsol": 6.74, "RPBE": 6.38, "optB86b-vdW": 6.5}, {"member": "Os", "r²SCAN": 6.53, "PBEsol": 6.78, "RPBE": 6.11, "optB86b-vdW": 6.44}]}, {"quantity": "the binding energy of the lowest pair of the guest and a vacancy, positive where they attract, in eV", "methods_and_checks": [{"for": ["V", "fcc Co", "Pd"], "about": "The other methods are single points. In metals, solutes' activation energies by vacancies were on average 6% off the measured ones, and their differences 74%. That misses our mark for the differences."}, {"for": ["Zr", "Hf", "β-W", "Os"], "about": "Calculated in the DFT code at 0 K, at r²SCAN's structures, which began from a learned potential's search. The other methods are single points. In metals, solutes' activation energies by vacancies were on average 6% off the measured ones, and their differences 74%. That misses our mark for the differences."}], "members": [{"member": "V"}, {"member": "fcc Co"}, {"member": "Zr", "r²SCAN": 0.36, "PBEsol": 0.36, "RPBE": 0.29, "optB86b-vdW": 0.34}, {"member": "Pd"}, {"member": "Hf", "r²SCAN": 0.22, "PBEsol": 0.2, "RPBE": 0.17, "optB86b-vdW": 0.19}, {"member": "β-W", "r²SCAN": 0.1, "PBEsol": 0.05, "RPBE": 0.08, "optB86b-vdW": 0.06}, {"member": "Os", "r²SCAN": -0.02, "PBEsol": -0.02, "RPBE": -0.02, "optB86b-vdW": -0.03}]}]}